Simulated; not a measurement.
{"formula": "YRhO3", "space_group": "Cmcm", "property": "band gap", "method": {"name": "HSE06, without phonons or spin–orbit coupling, but for the values that name the coupling", "program": "dft", "known_error": "In our tests on 13 compounds of Ru, Rh or Os without moments, to which it gave under 2.3 eV, HSE06's gap was always wider than the measured one, by 0.35 eV on average."}, "notes": ["If this gap lies between the filled and the empty d levels of Rh, excitations within that shell can absorb light far below it.", "HSE06's band edges were sought on its k-mesh, at points where the ground state's bands lie at or near their edges, and where its own levels pointed to a narrower gap. So a place that symmetry doesn't fix is usually taken from those bands, and is only rough.", "Coordinates of k are in the reciprocal axes of the conventional cell."], "caution": "The crystal's structure or ground state is in some doubt; see the notes after the results.", "values": {"band_gap_eV": 3.03, "gap_type": "indirect", "valence_top_at": "near k = (0.44, 1, 0)", "conduction_bottom_at": "near k = (0.35, 1, 0.32)", "least_direct_gap_eV": 3.1, "least_direct_gap_at": "near k = (0.4, 1, 0)", "band_gap_with_spin_orbit_eV": 3.04}, "structure": {"cell": {"a": 3.191, "b": 9.586, "c": 7.288}, "sites": [["Y", "4c", 0, 0.247, 0.25], ["Rh", "4a", 0, 0, 0], ["O", "4c", 0, 0.909, 0.25], ["O", "8f", 0, 0.3648, 0.5507]], "relaxed_in": "r²SCAN", "starting_structure": "a calculated one from the Alexandria database"}, "ground_state": {"method": "r²SCAN", "program": "dft", "energy_above_hull_meV_per_atom": 30, "band_gap_eV": 1.36, "magnetic_order": "none"}, "notes_on_the_results": {"notes": ["The gap with spin–orbit coupling is HSE06's, plus the 0.01 eV that the coupling adds to the gap in r²SCAN on this structure.", "The remaining notes are on the crystal's structure and ground state.", "The crystal lies 30 meV per atom above another structure of this formula, one from the Materials Project in space group Pnma."]}, "run_times": {"this_property": ["HSE06 single point with band energies (10 atoms, 144 k-points, bands at 4 k-points): 19 s on 16 vCPUs (AMD EPYC).", "r²SCAN+SOC single point with band energies (10 atoms, 96 k-points, with a search for the band edges over many further k-points): 11 s on 16 vCPUs (AMD EPYC).", "Together these used 8.0 vCPU-minutes.", "Of these, the runs added for a study of the band edges with spin–orbit coupling (methods run: r²SCAN+SOC) used 2.9 vCPU-minutes.", "A calculation may also rest on runs that weren't added for it."]}}